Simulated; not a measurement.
{"formula": "CuMg6ZnO8", "space_group": "P4/mmm", "property": "magnetocrystalline anisotropy and orbital moments", "method": {"name": "r²SCAN with spin–orbit coupling, by second variation with a local stand-in for r²SCAN's exchange–correlation kernel in the spins' response", "program": "dft", "known_error": "On 20 ferromagnetic metals in our tests, given their measured structures and orders, it had the measured easy direction for 15 and the anisotropy constant within a factor of two for 10, but another order can reverse its sign."}, "notes": ["These values belong to the calculated collinear order, which may well not be the real one, and another order would have others.", "The finest k-mesh has 1,944 points, with 166 empty bands and a smearing of 0.1 eV.", "An element's sites are numbered as they come in the structure.", "The remaining notes are on the crystal's structure and ground state.", "r²SCAN+U can choose the wrong magnetic order, or give one to a crystal that really has none."], "caution": "The crystal's structure or ground state is in some doubt; see the notes after the results.", "values": {"anisotropy_constant_MJ_per_m3": null}, "structure": {"cell": {"a": 4.235, "c": 8.349}, "sites": [["Cu", "1a", 0, 0, 0], ["Mg", "1c", 0.5, 0.5, 0], ["Mg", "1d", 0.5, 0.5, 0.5], ["Mg", "4i", 0, 0.5, 0.247], ["Zn", "1b", 0, 0, 0.5], ["O", "2e", 0, 0.5, 0.5], ["O", "2f", 0, 0.5, 0], ["O", "2g", 0, 0, 0.2458], ["O", "2h", 0.5, 0.5, 0.2503]], "relaxed_in": "r²SCAN+U (U = 3 eV on Cu)", "starting_structure": "a calculated one from the Materials Project"}, "ground_state": {"method": "r²SCAN+U", "program": "dft", "energy_above_hull_meV_per_atom": 35, "magnetic_order": "antiferromagnetic", "kind_of_order_is_decided_in_this_method": false}, "notes_on_the_results": {"notes": ["None of the figures below is given as a value, since it is an oxide or a halide that comes out as a metal, which is often false and then spoils the anisotropy.", "Spin–orbit coupling is added to the collinear state by second variation. In r²SCAN the spin moments within atomic spheres are Cu ±0.62, O2 ±0.10, O3 ±0.07 μB. This calculation leaves out the U, so its moments and gap differ from the ground state's.", "The easy axis comes out as c. Spins at right angles to it, along a, cost 0.155 meV per magnetic atom more, so K = 0.166 MJ/m³, to within about 0.004 from the k-points and their smearing.", "Orbital moments within atomic spheres, in second variation, with the spins along c and then along a, and positive where parallel to the atom's spin: Cu 0.041 and 0.057 μB.", "In the calculated order, spins are parallel out to 5.99 Å, and opposed in all of the Cu–Cu pairs at 8.35 Å and in none at 8.47 Å. The real crystal's pattern can be another.", "The remaining notes are on the crystal's structure and ground state.", "The magnetic order is undecided, since the lowest states are too close to rank with confidence.", "The Cu ions lie on a symmetry axis and, by a rough count from the net moment, may have their d level partly filled, and no run started from a Jahn–Teller distortion that alternates from ion to ion. So r²SCAN+U could have missed a gap that needs such a distortion, or an order of the orbitals or charges.", "The ground state's Fermi level lies about 0.8 eV below a gap of about 1.6 eV, with 2 holes between them for every 32 atoms.", "The crystal comes out as a metal with its U, which suits insulators: a U favours moments, and an order of charges or orbitals that would open a gap can be missed."]}, "run_times": {"this_property": ["r²SCAN single point with force-theorem magnetic anisotropy, 2 runs (32 atoms, 243 k-points, spin-polarised): 97 s and 4.3 min (1,944-point k-mesh for the non-self-consistent bands) on 16 vCPUs (AMD EPYC).", "pymatgen, Ewald sums of magnetic dipoles: 1 s on 4 vCPUs (AMD EPYC).", "Together these used 95 vCPU-minutes."]}}